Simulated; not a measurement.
{"formula": "CsKPbF6", "space_group": "P312", "property": "Bader charges", "method": {"name": "r²SCAN, with Bader's analysis of the density", "program": "our DFT code", "known_error": "In our tests on over 100 crystals, our DFT code's and VASP's mean charges of an element differed by 0.01 e in the median, and by about 0.3 e at most, in perchlorates, where our DFT code's match a calculation with all the electrons."}, "notes": ["A Bader charge is not an oxidation state: in a salt it's usually smaller, and in an alloy it also counts how the atoms share the space.", "Our own script averages the atoms' charges, and gives any maximum of the density on a bond between two like atoms of a non-metal or metalloid to those atoms.", "The values leave out spin–orbit coupling.", "The remaining notes are on the crystal's structure and ground state.", "The gap of a halide in r²SCAN is typically 25 to 35% too narrow, by our tests."], "values": {"mean_charges_e": {"Cs": 0.95, "K": 0.91, "Pb": 2.49, "F": -0.72}, "mean_basin_volumes_Å3": {"Cs": 38.2, "K": 20.0, "Pb": 13.2, "F": 18.4}}, "structure": {"cell": {"a": 6.496, "c": 5.844}, "sites": [["Cs", "1a", 0, 0, 0], ["K", "1d", "1/3", "2/3", 0.5], ["Pb", "1f", "2/3", "1/3", 0.5], ["F", "6l", 0.4058, 0.0627, 0.6984]], "relaxed_in": "r²SCAN", "starting_structure": "a calculated one from the Alexandria database"}, "ground_state": {"method": "r²SCAN", "program": "our DFT code", "energy_above_hull_meV_per_atom": 34, "magnetic_order": "none"}, "notes_on_the_results": {"notes": ["The basins leave out 15% of the cell, where the density is under 0.001 electrons per bohr³."]}, "run_times": {"this_property": ["Our DFT code, r²SCAN single point with Bader charges (9 atoms, 252 k-points): 21 s on 4 vCPUs (Intel Xeon)."]}}